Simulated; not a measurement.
{"formula": "SnGeO3", "space_group": "R-3", "property": "band gap under pressure", "method": {"name": "r²SCAN+rVV10, from cells of slightly less and more volume with the shape and atoms relaxed, at 0 K", "program": "dft", "known_error": "In our tests of r²SCAN on nine mostly stiff crystals without moments, the gap's dE/d ln V was on average 1.0 eV from the measured one and its dE/dP 7 meV per GPa, though a soft crystal's error per GPa can be many times that."}, "notes": ["Its molecules, chains or layers are only weakly bound to one another, so the modulus, and any slope per GPa, is rough.", "The slopes leave out spin–orbit coupling, which can change them.", "The remaining notes are on the crystal's structure and ground state.", "The gap in r²SCAN+rVV10 is typically 20 to 30% too narrow, by our tests."], "caution": "The crystal's structure or ground state is in some doubt; see the notes after the results.", "values": {"gap_slope_with_pressure_meV_per_GPa": -284, "gap_slope_with_log_volume_eV": 7.42, "least_direct_gap_slope_with_log_volume_eV": 3.38, "hydrostatic_bulk_modulus_GPa": 26.1}, "structure": {"cell": {"a": 4.924, "c": 20.861}, "sites": [["Sn", "6c", 0, 0, 0.1055], ["Ge", "6c", 0, 0, 0.3332], ["O", "18f", 0.0005, 0.3638, 0.0499]], "relaxed_in": "r²SCAN+rVV10", "starting_structure": "a calculated one from the Open Quantum Materials Database"}, "ground_state": {"method": "r²SCAN+rVV10", "program": "dft", "energy_above_hull_meV_per_atom": 22, "band_gap_eV": 2.24, "band_gap_with_spin_orbit_eV": 2.23, "magnetic_order": "none"}, "notes_on_the_results": {"notes": ["With 2% less and more volume (steps of 0.02 in ln V), and the shape and atoms relaxed, the pressure changes by +0.60 and −0.45 GPa, which is a bulk modulus of 26.1 GPa. Each 1% of volume changes a by 0.06% and c by 0.89%.", "The r²SCAN+rVV10 gap changes by −147 meV when squeezed and by +150 meV when stretched, so dE/d ln V is 7.42 eV and dE/dP is −284.4 meV per GPa.", "The least direct gap changes by −68 meV when squeezed and by +68 meV when stretched, so its dE/d ln V is 3.38 eV and its dE/dP is −129.7 meV per GPa.", "The remaining notes are on the crystal's structure and ground state.", "Only estimates put some other structures of this formula higher, so one may still be lower. They rest partly on a stored DFT result in the DFT code's r²SCAN, shifted by a fit to the scale of the DFT code's r²SCAN+rVV10, and partly on structures that a learned potential relaxed, and DFT didn't."]}, "run_times": {"this_property": ["r²SCAN+rVV10 relaxation in a fixed cell, 5 runs (10 atoms, 320 k-points): from 6 s (1 step) to 11 s (4 steps) on 16 vCPUs (AMD EPYC), summing to 42 s.", "r²SCAN+rVV10 single point with band energies, 3 runs (10 atoms, 81 k-points, bands at 53 k-points): 8 to 10 s each on 4 vCPUs (AMD EPYC), summing to 26 s.", "Together these used 13 vCPU-minutes."]}}